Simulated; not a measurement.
{"material": "amorphous SiO₂/largely crystalline HfO₂ with an oxide layer of 75% Ga and 25% C", "family": "dipole layers between amorphous silica and largely crystalline hafnia", "design": {"dopant": "C", "codopant": "Ga", "share": 75}, "added_cations_1e14_per_cm2": {"C": 1.81, "Ga": 5.44}, "method": "Learned potentials made this structure. NEP89 quenched the two films, and PET-MAD relaxed them, and then, with every mass set to 25 u, melted the middle of the stack at 5000 K, held it at 3200 K for 4.5 ps, cooled it to 1400 K in 9 ps and then to 100 K, and relaxed it. r²SCAN at 500 eV (PAW, Γ point, dipole correction) then relaxed it for up to 12 steps, towards 0.12 eV/Å. Atoms tagged 0 stayed where the potentials put them, and those tagged 2 moved as one body. The undoped stacks' and crystalline oxides' values were calculated beforehand in the DFT code, with the same PAW files. A threshold shift is the vacuum step of a blank, which is the same stack with a layer of HfO₂, less this stack's. In trials with C alone, no chain of bonds joined the silica to the hafnia in 12 of 16 cells. The shift of such a cell is that of two separate faces with the oxide between them, and not of a bonded gate stack. About half of the carbon was free CO₂.", "check_against_measurements": "This method missed its check: for six elements, differences between mean shifts were 0.32 V off, where 0.25 was allowed and predicting no change gives 0.44. That supports a large change's direction, and not its size. The other quantities are unchecked. No measured shift was compared for C. No measured shift was compared for Ga.", "limits": "There is no silicon channel, gate metal or fixed charge, and the layer was put at the interface by hand. The potentials have no explicit long-range electrostatics. PET-MAD's energies favour large dipoles more than r²SCAN's do, so it probably exaggerates differences between layers. The slab's free faces can set its gap. The melt's height is fixed by an assumed volume for each oxide, which the added thickness mostly repeats.", "note": "This is one small glass. Its step scatters from glass to glass by 0.6 to 1.2 V, depending on the layer, so only the mean of many is a prediction. A state's shares are as the DFT code divides it among the atoms, and another division would give other shares.", "zero_of_the_shifts": "The blank only adds HfO₂ to HfO₂, which should shift nothing, yet its vacuum step lies 0.26 ± 0.05 V from that of the stack with no layer, for an unknown cause. So the zero of these shifts is unsure by about that much, and those from the blank were mostly more negative than the measured ones.", "threshold_shift_of_all_cells_V": {"mean": 0.051, "standard_error": 0.082, "cells": 126, "mean_from_the_stack_with_no_layer": 0.314}, "r2SCAN": {"vacuum_step_hafnia_less_silica_eV": -1.634, "slab_gap_eV": 3.897, "highest_filled_state_shares": {"O": 0.95, "Si": 0.0, "Hf": 0.05, "Ga": 0.0, "C": 0.0}, "lowest_empty_state_shares": {"O": 0.53, "Si": 0.02, "Hf": 0.16, "Ga": 0.29, "C": 0.01}, "threshold_shift_V": 0.532, "largest_force_left_eV_per_angstrom": 0.197, "dopants": {"C": {"effective_coordination_number": 2.97, "oxygen_bond_angstrom": 1.279, "share_of_its_oxygens_on_Si": 0.0, "share_of_its_oxygens_on_Hf": 0.5}, "Ga": {"effective_coordination_number": 3.93, "oxygen_bond_angstrom": 1.862, "share_of_its_oxygens_on_Si": 0.37, "share_of_its_oxygens_on_Hf": 0.47}}, "Si_O_Si_bridges": 44, "oxygens_on_one_Si": 8, "O_O_bonds": 0}, "structure_from_the_learned_potentials": {"cell_angstrom": [10.5, 10.5, 29.0], "elements": "O Si O Si O O Si Si O Si O Si O O O O Si O O O O Si Si O O O Si O O O O O Si O O O O Si O O O O Si O O Si Si Si O O O Si O O Si O O O O O O Si Si O O O O O Si Si Si Si O O O O O Hf O Hf O Hf O O O O Hf O O O Hf O O O Hf Hf O O O O O Hf O O O Hf O O O O O Hf Hf Hf Hf Hf Hf O O Hf O O O O Hf Hf O Hf O O Hf O Hf O O O O Hf Hf Hf O O O O Ga Ga O O O O O Ga O O O O O C O Ga C O Ga O Ga", "tags": "110001111000001110101000011001101010100010010100000011001001111111111100121211121111221212211211111221221222122112122122212212122222111122121211111111111111111111111", "positions_angstrom": [[3.952, 8.175, 13.156], [6.181, 1.19, 10.216], [5.775, 4.204, 5.545], [0.482, 7.724, 6.188], [7.397, 4.171, 7.555], [2.889, 3.92, 10.031], [4.158, 0.548, 11.084], [3.886, 7.232, 11.83], [7.157, 6.487, 13.116], [7.151, 4.893, 6.108], [1.87, 5.605, 8.424], [2.647, 4.184, 8.434], [4.549, 8.046, 6.446], [10.038, 4.964, 7.42], [6.965, 2.483, 9.655], [9.109, 5.112, 12.208], [6.28, 6.684, 9.897], [0.224, 9.252, 5.644], [7.548, 7.712, 9.76], [6.677, 8.81, 7.559], [4.588, 1.411, 9.758], [1.114, 0.074, 6.097], [10.056, 5.0, 5.789], [2.691, 8.866, 8.35], [0.391, 0.531, 7.465], [3.179, 2.761, 15.105], [2.855, 4.363, 11.61], [0.072, 7.45, 7.764], [1.223, 1.496, 5.316], [10.288, 5.852, 9.971], [0.44, 1.287, 12.058], [8.544, 4.627, 5.284], [2.66, 8.908, 9.94], [0.797, 4.043, 5.308], [3.62, 3.173, 12.396], [3.434, 2.932, 5.6], [6.862, 10.319, 9.718], [5.918, 7.465, 7.077], [4.088, 4.281, 7.699], [10.306, 6.548, 5.306], [5.526, 6.905, 15.068], [8.363, 1.619, 7.65], [0.286, 5.98, 8.444], [1.278, 4.687, 11.946], [2.669, 10.062, 6.15], [7.472, 5.196, 12.176], [9.507, 0.617, 8.272], [7.537, 9.067, 8.905], [5.611, 6.534, 8.37], [2.092, 7.518, 6.136], [8.942, 9.605, 8.377], [4.738, 3.371, 6.502], [5.636, 0.885, 11.79], [9.694, 0.996, 9.815], [7.131, 2.637, 8.04], [1.788, 3.089, 7.562], [10.318, 8.221, 17.762], [5.706, 2.26, 7.273], [6.842, 6.506, 6.14], [7.591, 5.24, 15.486], [4.043, 9.567, 10.472], [9.699, 1.839, 11.165], [7.167, 6.599, 14.727], [5.231, 7.312, 10.93], [3.678, 5.657, 12.143], [2.624, 7.544, 10.808], [8.113, 7.775, 15.262], [1.435, 9.882, 10.388], [1.435, 0.043, 11.872], [10.333, 4.785, 11.202], [1.808, 2.898, 5.924], [3.081, 8.616, 6.784], [1.146, 9.374, 12.927], [1.984, 8.997, 23.712], [5.632, 2.352, 19.775], [5.484, 8.995, 23.708], [5.241, 5.18, 19.886], [0.333, 5.261, 19.317], [5.427, 9.556, 15.976], [3.735, 2.598, 23.274], [2.603, 8.632, 15.762], [0.186, 1.432, 19.558], [2.082, 5.398, 20.15], [3.702, 9.97, 18.165], [3.737, 4.067, 21.883], [7.236, 4.066, 21.892], [7.424, 3.623, 16.61], [1.993, 6.554, 23.656], [2.216, 7.879, 18.974], [0.234, 4.07, 21.895], [7.234, 2.593, 23.278], [1.116, 5.384, 17.363], [7.259, 10.018, 18.009], [8.984, 6.553, 23.663], [3.665, 6.693, 19.548], [7.22, 1.16, 19.233], [8.391, 1.664, 12.089], [2.587, 0.666, 14.812], [0.272, 3.364, 19.249], [1.988, 3.746, 23.704], [7.238, 1.341, 21.692], [3.8, 0.96, 19.555], [3.743, 6.595, 21.698], [0.227, 1.344, 21.697], [0.071, 9.83, 15.76], [5.487, 5.184, 22.18], [0.232, 9.316, 21.898], [7.237, 6.594, 21.701], [7.175, 4.496, 18.364], [3.733, 9.315, 21.891], [8.982, 3.744, 23.712], [7.09, 6.238, 19.487], [8.64, 8.757, 16.866], [3.736, 7.846, 23.284], [1.598, 9.179, 17.624], [0.234, 7.849, 23.291], [8.984, 5.185, 22.188], [8.794, 2.085, 17.797], [5.486, 1.301, 23.644], [7.235, 7.846, 23.288], [3.733, 1.34, 21.692], [8.19, 0.084, 15.77], [7.237, 9.313, 21.893], [5.486, 6.551, 23.657], [9.806, 1.254, 16.219], [0.233, 2.597, 23.282], [3.363, 2.488, 18.46], [5.485, 10.429, 22.175], [0.236, 6.596, 21.706], [8.982, 8.997, 23.716], [1.983, 10.433, 22.18], [5.482, 3.743, 23.704], [5.516, 8.941, 18.262], [4.585, 7.192, 17.603], [8.607, 2.628, 15.131], [8.978, 5.622, 20.01], [1.983, 1.305, 23.648], [8.983, 10.433, 22.181], [4.954, 3.643, 18.469], [1.988, 5.186, 22.182], [1.068, 2.173, 15.489], [8.981, 1.302, 23.655], [6.036, 1.794, 14.428], [5.604, 10.398, 19.911], [1.474, 9.595, 14.638], [4.663, 5.88, 16.32], [0.611, 0.55, 17.816], [3.257, 5.109, 17.994], [8.986, 0.467, 20.022], [6.245, 1.942, 17.291], [2.79, 5.639, 15.91], [4.512, 2.56, 13.777], [1.907, 0.378, 20.069], [7.398, 7.514, 18.013], [5.362, 4.207, 16.493], [5.465, 7.72, 19.866], [10.004, 3.325, 10.619], [2.345, 5.36, 17.066], [6.904, 5.382, 10.65], [4.351, 8.474, 14.916], [2.253, 1.862, 15.139], [2.925, 0.715, 12.086], [7.651, 2.444, 13.525], [6.781, 3.904, 12.874], [6.41, 0.613, 15.931]]}, "structure_after_r2SCAN": {"cell_angstrom": [10.5, 10.5, 29.0], "elements": "O Si O Si O O Si Si O Si O Si O O O O Si O O O O Si Si O O O Si O O O O O Si O O O O Si O O O O Si O O Si Si Si O O O Si O O Si O O O O O O Si Si O O O O O Si Si Si Si O O O O O Hf O Hf O Hf O O O O Hf O O O Hf O O O Hf Hf O O O O O Hf O O O Hf O O O O O Hf Hf Hf Hf Hf Hf O O Hf O O O O Hf Hf O Hf O O Hf O Hf O O O O Hf Hf Hf O O O O Ga Ga O O O O O Ga O O O O O C O Ga C O Ga O Ga", "tags": "110001111000001110101000011001101010100010010100000011001001111111111100121211121111221212211211111221221222122112122122212212122222111122121211111111111111111111111", "positions_angstrom": [[3.635, 8.178, 12.958], [6.158, 1.183, 10.19], [5.775, 4.204, 5.545], [0.482, 7.724, 6.188], [7.397, 4.171, 7.555], [2.781, 3.851, 10.041], [4.186, 0.518, 11.241], [3.668, 7.187, 11.678], [6.557, 6.129, 12.943], [7.151, 4.893, 6.108], [1.87, 5.605, 8.424], [2.647, 4.184, 8.434], [4.549, 8.046, 6.446], [10.038, 4.964, 7.42], [6.934, 2.477, 9.648], [8.881, 5.258, 12.172], [6.21, 6.684, 9.885], [0.224, 9.252, 5.644], [7.455, 7.757, 9.828], [6.677, 8.81, 7.559], [4.544, 1.43, 9.924], [1.114, 0.074, 6.097], [10.056, 5.0, 5.789], [2.691, 8.866, 8.35], [0.391, 0.531, 7.465], [2.168, 2.498, 15.053], [2.618, 4.309, 11.615], [0.072, 7.45, 7.764], [1.223, 1.496, 5.316], [10.192, 5.829, 9.931], [0.524, 1.508, 11.947], [8.544, 4.627, 5.284], [2.664, 9.02, 9.916], [0.797, 4.043, 5.308], [3.32, 3.226, 12.586], [3.434, 2.932, 5.6], [6.816, 10.334, 9.654], [5.918, 7.465, 7.077], [4.088, 4.281, 7.699], [10.306, 6.548, 5.306], [4.717, 6.493, 14.798], [8.363, 1.619, 7.65], [0.286, 5.98, 8.444], [1.033, 4.62, 11.902], [2.669, 10.062, 6.15], [7.264, 5.003, 12.009], [9.507, 0.617, 8.272], [7.537, 9.067, 8.905], [5.611, 6.534, 8.37], [2.092, 7.518, 6.136], [8.942, 9.605, 8.377], [4.738, 3.371, 6.502], [5.757, 0.85, 11.837], [9.726, 1.015, 9.798], [7.131, 2.637, 8.04], [1.788, 3.089, 7.562], [9.408, 7.806, 17.51], [5.706, 2.26, 7.273], [6.842, 6.506, 6.14], [6.748, 4.803, 15.242], [4.068, 9.566, 10.552], [9.613, 1.819, 11.169], [6.359, 6.189, 14.525], [5.06, 7.22, 10.86], [3.395, 5.655, 12.054], [2.452, 7.612, 10.664], [7.274, 7.36, 15.098], [1.571, 10.155, 10.291], [1.423, 0.183, 11.816], [10.089, 4.801, 11.189], [1.808, 2.898, 5.924], [3.081, 8.616, 6.784], [0.819, 9.444, 12.633], [0.997, 8.514, 23.334], [4.61, 1.95, 19.48], [4.498, 8.512, 23.33], [4.259, 4.692, 19.531], [-0.622, 4.866, 18.928], [4.594, 9.174, 15.82], [2.748, 2.115, 22.896], [1.792, 8.2, 15.444], [-0.803, 1.03, 19.208], [1.123, 4.903, 19.765], [2.729, 9.489, 17.862], [2.75, 3.584, 21.505], [6.25, 3.583, 21.514], [6.511, 3.077, 16.135], [1.006, 6.071, 23.279], [1.273, 7.37, 18.574], [-0.753, 3.587, 21.518], [6.247, 2.11, 22.901], [0.202, 4.968, 16.985], [6.319, 9.636, 17.746], [7.997, 6.07, 23.286], [2.711, 6.2, 19.185], [6.248, 0.761, 18.96], [8.387, 1.328, 12.079], [1.812, 0.332, 14.904], [-0.675, 2.965, 18.856], [1.001, 3.263, 23.326], [6.252, 0.858, 21.315], [2.807, 0.523, 19.19], [2.756, 6.112, 21.32], [-0.76, 0.861, 21.32], [-0.724, 9.406, 15.419], [4.5, 4.701, 21.802], [-0.755, 8.833, 21.52], [6.251, 6.111, 21.324], [6.028, 4.093, 17.843], [2.746, 8.832, 21.514], [7.996, 3.262, 23.334], [6.092, 5.743, 19.108], [7.727, 8.357, 16.676], [2.749, 7.363, 22.907], [0.7, 8.748, 17.282], [-0.753, 7.366, 22.914], [7.998, 4.702, 21.81], [7.825, 1.656, 17.497], [4.499, 0.818, 23.266], [6.248, 7.363, 22.91], [2.747, 0.857, 21.314], [7.324, -0.358, 15.512], [6.25, 8.83, 21.516], [4.499, 6.068, 23.28], [8.932, 0.811, 15.927], [-0.754, 2.114, 22.904], [2.425, 1.992, 18.006], [4.499, 9.946, 21.797], [-0.75, 6.113, 21.328], [7.996, 8.514, 23.338], [0.996, 9.95, 21.803], [4.495, 3.26, 23.327], [4.597, 8.51, 17.983], [3.706, 6.724, 17.266], [7.881, 2.212, 14.842], [7.968, 5.097, 19.602], [0.996, 0.822, 23.271], [7.996, 9.95, 21.804], [4.026, 3.151, 18.068], [1.001, 4.703, 21.804], [0.114, 1.758, 15.185], [7.994, 0.819, 23.277], [5.393, 1.696, 14.435], [4.62, 9.973, 19.578], [0.739, 9.312, 14.373], [3.731, 5.451, 15.945], [-0.347, 0.102, 17.512], [2.36, 4.645, 17.566], [8.019, 0.027, 19.676], [5.262, 1.529, 17.065], [1.861, 5.252, 15.517], [3.803, 2.707, 14.214], [0.921, -0.056, 19.702], [6.46, 7.135, 17.763], [4.352, 3.704, 15.817], [4.484, 7.248, 19.555], [9.607, 3.352, 10.678], [1.424, 4.938, 16.665], [6.82, 5.316, 10.473], [3.572, 8.13, 14.733], [1.358, 1.517, 15.045], [2.961, 0.648, 12.272], [7.039, 1.973, 13.136], [6.68, 3.589, 12.465], [5.574, 0.209, 15.718]]}, "run_times": ["melt and quench of 2 cells with the learned potential PET-MAD, 64 runs (165 atoms): 2,053 to 5,381 s each on 4 vCPUs (AMD EPYC, Intel Xeon).", "r²SCAN relaxation, 126 runs (165 atoms): 139 to 1,157 s each on 16 vCPUs (AMD EPYC, Intel Xeon).", "HSE06 single point, 4 runs (165 atoms): 400 to 751 s each on 16 vCPUs (AMD EPYC, Intel Xeon)."]}